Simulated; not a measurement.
{"step": "Si–H–Si → Si–Si + H on a nearby anion, in a cell of charge +1", "site": "a vacancy of O", "place": "5.7 Å into the amorphous SiO₂ from interface 1, strained Si₀.₇₅Ge₀.₂₅(001) under SiO₂", "stack": "SiO₂ on strained Si₀.₇₅Ge₀.₂₅(001)", "series": ["the reactions of one O vacancy (at O153, a vacancy of O) in a stack of SiO₂ on strained Si₀.₇₅Ge₀.₂₅(001), by the reagent", "the step Si–H–Si → Si–Si + H on a nearby anion, in a cell of charge +1, at the O vacancy of amorphous SiO₂ in a stack of SiO₂ on strained Si₀.₇₅Ge₀.₂₅(001), by its depth at interface 1, strained Si₀.₇₅Ge₀.₂₅(001) under SiO₂", "Si–H–Si → Si–Si + H on a nearby anion, in a cell of charge +1, at the vacancy that O153 leaves in a stack of SiO₂ on Si(001) (model 3), and in stacks of the same bonding, by the channel's share of Ge"], "model": "The clean cell has 208 atoms and is 10.9 × 10.9 Å in the plane. It repeats 18 Å of Si₀.₇₅Ge₀.₂₅ and 12 Å of amorphous SiO₂, with no vacuum. In the plane the Si₀.₇₅Ge₀.₂₅ has r²SCAN's lattice constant of Si (a = 5.444 Å). The alloy is ordered, but its atoms that bond to the film's anions are all Si, and so are those that bear H. Its band edges are those of a 16-atom cell of another order, which in r²SCAN lay within 0.06 eV (about 10% of the gap) of the mean of six random 64-atom ones. The film is one small, fully bonded network of about 2.2 g/cm³, which stands in for the glass. The channel's atoms with one, two and three bonds to O number 2, 5 and 2 at interface 1, and 2, 5 and 0 at interface 2. The cell has the bonds of a model of SiO₂ on Si(001). That is one of 48 networks that were annealed by switching bonds under a model of springs, with six H atoms on chosen sorts of site. The learned potential PET-MAD relaxed the lowest, and r²SCAN chose among eight for a low energy, a clean gap, a small field in the channel and a usual density. The cell was aged until 47 anneals and pushes with PET-MAD proposed nothing that r²SCAN put 0.01 eV lower. r²SCAN then relaxed its atoms and its period. A real interface has many local structures, and this is only one. The disorder of so small a cell leaves a built-in field of about 0.5 V/nm in the film, in HSE06, which shifts its levels with depth. The alloy's order has two planes of pure Si and two of half Ge in turn, which a trend with depth will follow. The three planes beside interface 2 have no Ge.", "method": "Plane-wave PAW DFT in our DFT code, with waves that fade out about a cutoff of 510 eV and end at 561, the one k-point (¼, ¼, ¼) and 0.01 eV of Gaussian smearing. A model of springs sketched routes for this step, with its possible partners and the sides from which they meet. A learned potential followed those, and proposed 4 routes. The meta-GGA r²SCAN took a single point at each one's top, and relaxed the ends of each, with all atoms free in a fixed lattice. It ran a climbing-image nudged elastic band of five inner images on 3 of them, and the one with about the lowest top is given, with a preference for the named bonds and for low ends. The screened hybrid HSE06 then relaxed that route's ends and band again. The values in the double range-separated hybrid HISS are single points on HSE06's structures. A charge's periodic images are removed by this study's own solution of Komsa and Pasquarello's model for layered dielectrics. A band edge is the bulk's in the same functional, lined up by the potential in its layer. Every functional's start, top and end were solved with a search for lower electronic states. This is one step at one site of one model, and another mechanism can be lower. The energies have no vibrations, tunnelling or temperature.", "known_errors": "Against 10 measured activation energies of H₂'s reaction with dangling bonds and of the H's loss, with zero-point terms, HSE06 was 0.35 eV off on average (16% of their size). That missed our marks, but beat predicting no change between like cases. The others' mean misses were: HISS 0.36 eV (17%), r²SCAN 0.39 eV (18%). At the Si and Ge of a channel, its barriers counted from H₂ in the gas were on average 0.33 eV too low (21%), and its energies to free an H atom 0.48 eV too high (18%). Some of the measured barriers count from H₂ dissolved in the oxide, which could move that first error by 0.1 eV (6%) either way. Those are all in Si, SiGe, SiC or SiO₂, and no other material's, passivant's or step's energy was checked. In 162 cases drawn at random, a wider search from another seed found a top over 0.1 eV lower in r²SCAN for 11, by up to 1.05 eV (65% of its barrier). In 124 cases, VASP's r²SCAN barrier on the same structures differed by 0.01 eV on average (0.9%).", "notes": ["In r²SCAN another route's end, with the products placed otherwise, lies 0.29 eV under this one's, so the barrier from there is that much higher."], "conventions": "The reaction energy is the end's less the start's. Each is this route's own local minimum, with the reactants or the products side by side, and their lowest form can lie well under it. Atoms keep their numbers in the clean stack, but for added ones and the site's own H, which follow those, and z runs across the layers. Each near atom is given in one periodic image, so a bond may cross the cell's edge. An IAO charge is an atom's charge in our DFT code's intrinsic atomic orbitals. This thin cell's gap is wider than the bulk's, so it can hold a carrier on atoms that it would leave in a thick layer.", "bonds_in_HSE06": {"broken": ["Si118–H209", "Si137–H209"], "formed": ["Si118–Si137", "O176–H209"]}, "barrier_eV": {"HSE06": 2.46, "HISS": 2.76, "r²SCAN": 2.46}, "reverse_barrier_eV": {"HSE06": 1.51, "HISS": 1.59, "r²SCAN": 1.42}, "reaction_energy_eV": {"HSE06": 0.95, "HISS": 1.17, "r²SCAN": 1.04}, "agreement_of_the_functionals": {"spread_of_the_barrier": "0.30 eV, or 12% of HSE06's barrier", "all_give_the_reaction_energy_one_sign": true}, "paths": {"HSE06": {"distance_along_it_angstrom": [0.0, 0.62, 1.34, 1.97, 2.78, 3.63, 4.44], "uncorrected_energy_eV": [0.0, 0.08, 0.86, 2.44, 1.25, 1.07, 0.93], "lengths_angstrom": {"Si118–Si137": [3.39, 3.29, 3.08, 2.85, 2.59, 2.54, 2.55], "Si118–H209": [1.66, 1.66, 1.73, 1.73, 2.19, 2.27, 2.32], "Si137–H209": [1.76, 1.67, 1.67, 2.11, 2.76, 3.11, 3.46], "O176–H209": [2.44, 2.31, 1.9, 1.27, 0.97, 0.98, 1.01]}}, "r²SCAN": {"distance_along_it_angstrom": [0.0, 0.99, 1.88, 2.49, 3.09, 3.87, 4.42], "uncorrected_energy_eV": [0.0, 0.42, 2.44, 1.48, 1.24, 1.07, 1.02], "lengths_angstrom": {"Si118–Si137": [3.37, 3.15, 2.83, 2.62, 2.54, 2.53, 2.54], "Si118–H209": [1.66, 1.7, 1.73, 2.09, 2.25, 2.3, 2.33], "Si137–H209": [1.75, 1.62, 2.11, 2.61, 2.93, 3.27, 3.46], "O176–H209": [2.44, 2.09, 1.27, 0.98, 0.98, 1.0, 1.02]}}}, "hydrogen's_vibrations_in_r²SCAN": {"moving_atoms_with_all_others_held": ["H209"], "harmonic_modes_per_cm": {"start": [820, 915, 1601], "top": ["1399i", 721, 1693], "end": [790, 1430, 2685]}, "zero_point_energy_to_add_eV": {"barrier": {"H": -0.057, "D": -0.04}, "reverse_barrier": {"H": -0.154, "D": -0.109}, "reaction_energy": {"H": 0.097, "D": 0.069}}}, "rates": {"about": "Estimates as (kT/h) exp(−barrier/kT), with any zero-point term above, and with no entropy or tunnelling. They are for atoms that already lie as at that end, so the supply of a reactant isn't in them. A barrier under 0.15 eV has none, nor has a path with no top between its ends, or an end that is held or that lies over a dip. The isotope ratio is from the harmonic partition functions of the modes above. An error of 0.1 eV is a factor of 18 at 125 °C, and of 6 at 400 °C.", "forward at 125 °C": {"log10_per_second": {"HSE06": -17.5, "HISS": -21.3, "r²SCAN": -17.5}, "spread_in_decades": 3.8, "rate_over_that_with_D_for_every_moving_H": 1.7}, "forward at 400 °C": {"log10_per_second": {"HSE06": -4.8, "HISS": -7.1, "r²SCAN": -4.8}, "spread_in_decades": 2.3, "rate_over_that_with_D_for_every_moving_H": 1.5}, "reverse at 125 °C": {"log10_per_second": {"HSE06": -4.2, "HISS": -5.3, "r²SCAN": -3.1}, "spread_in_decades": 2.2, "rate_over_that_with_D_for_every_moving_H": 3.7}, "reverse at 400 °C": {"log10_per_second": {"HSE06": 3.0, "HISS": 2.4, "r²SCAN": 3.7}, "spread_in_decades": 1.3, "rate_over_that_with_D_for_every_moving_H": 2.2}}, "electrons_in_HSE06": {"gap of Si₀.₇₅Ge₀.₂₅, eV": 0.91, "start": {"iao_charges": {"H209": -0.27, "Si118": 1.77, "Si137": 1.79, "O176": -0.92}, "localised orbitals over the valence edge of Si₀.₇₅Ge₀.₂₅": [{"eV": 0.99, "spin": "both", "filling": 0.0, "largest_shares": {"H209": 0.25, "Si137": 0.21, "Si118": 0.16, "O201": 0.05}}]}, "top": {"iao_charges": {"H209": 0.24, "Si118": 1.55, "Si137": 1.49, "O176": -0.85}, "localised orbitals over the valence edge of Si₀.₇₅Ge₀.₂₅": [{"eV": 0.95, "spin": "both", "filling": 0.0, "largest_shares": {"Si118": 0.3, "H209": 0.22, "Si137": 0.09, "O159": 0.07}}]}, "end": {"iao_charges": {"H209": 0.41, "Si118": 1.34, "Si137": 1.46, "O176": -0.77}}}, "ends_in_HSE06": {"start": [{"atom": "H209", "bonds_angstrom": {"Si118": 1.664, "Si137": 1.76}, "bond_angles_degrees": [163.5]}, {"atom": "Si118", "bonds_angstrom": {"O176": 1.572, "O159": 1.591, "O194": 1.594, "H209": 1.664}, "bond_angles_degrees": [98.0, 102.7, 110.1, 112.9, 115.2, 115.7]}, {"atom": "Si137", "bonds_angstrom": {"O201": 1.579, "O198": 1.581, "O193": 1.586, "H209": 1.76}, "bond_angles_degrees": [96.4, 97.7, 110.0, 110.9, 117.8, 119.8]}, {"atom": "O176", "bonds_angstrom": {"Si118": 1.572, "Si121": 1.628}, "bond_angles_degrees": [157.7]}], "end": [{"atom": "H209", "bonds_angstrom": {"O176": 1.01}}, {"atom": "Si118", "bonds_angstrom": {"O194": 1.618, "O159": 1.626, "O176": 1.788, "Si137": 2.548}, "bond_angles_degrees": [99.1, 103.8, 105.4, 110.1, 110.7, 125.1]}, {"atom": "Si137", "bonds_angstrom": {"O198": 1.62, "O193": 1.625, "O201": 1.628, "Si118": 2.548}, "bond_angles_degrees": [99.4, 105.0, 111.0, 111.1, 112.3, 118.2]}, {"atom": "O176", "bonds_angstrom": {"H209": 1.01, "Si121": 1.746, "Si118": 1.788}, "bond_angles_degrees": [106.3, 109.0, 144.4]}]}, "near_atoms_in_HSE06_angstrom": {"start": {"H209": [-1.16, -0.27, 0.42], "O176": [1.05, 0.55, 1.07], "Si118": [-0.27, 0.08, 1.79], "Si137": [-1.93, -1.11, -0.92], "O201": [-1.14, -0.83, -2.26], "Si121": [2.63, 0.92, 0.92], "O194": [-0.18, -1.33, 2.52], "O159": [-0.98, 1.24, 2.61], "O179": [0.46, 2.6, -1.37], "O193": [-1.89, -2.56, -0.27], "O198": [-3.3, -0.33, -0.9], "O147": [3.34, -0.43, 0.43], "O145": [2.77, 2.04, -0.22], "Si134": [2.05, 2.34, -1.63], "O204": [2.17, 1.04, -2.58], "O195": [3.17, 1.43, 2.33], "Si125": [-0.86, -1.11, -3.9], "Si122": [-0.29, 4.03, -1.39], "Si140": [-2.06, 2.45, 2.93], "Si116": [0.06, -1.97, 4.03], "Si132": [-2.72, -3.66, 0.66], "Si117": [-4.3, 0.61, -1.82], "O169": [-1.84, 3.78, -1.66], "O149": [-0.16, 4.72, 0.06], "O180": [-3.59, -2.8, 1.69], "O146": [1.27, -1.12, 4.68], "O152": [-1.34, -2.66, -4.07], "O200": [-4.05, 0.39, -3.4], "O188": [-3.05, -3.96, -2.62]}, "top, those over 0.1 Å from the start": {"H209": [0.0, 0.0, 0.0], "O176": [0.88, 0.43, 0.81], "Si118": [-0.49, -0.02, 1.66], "Si137": [-1.73, -0.96, -0.72], "O201": [-1.07, -0.79, -2.18], "Si121": [2.53, 0.86, 0.85], "O159": [-1.07, 1.21, 2.49], "O193": [-1.83, -2.48, -0.19], "O198": [-3.16, -0.23, -0.76], "O195": [2.89, 1.28, 2.34], "Si117": [-4.18, 0.63, -1.72], "O200": [-3.95, 0.4, -3.3]}, "end, those over 0.1 Å from the start": {"H209": [0.58, 1.46, 0.07], "O176": [0.86, 0.75, 0.74], "Si118": [-0.6, -0.03, 1.41], "Si137": [-1.79, -0.95, -0.64], "O201": [-1.1, -0.73, -2.1], "O194": [-0.05, -1.24, 2.34], "O159": [-1.14, 1.19, 2.34], "O179": [0.6, 2.59, -1.14], "O198": [-3.28, -0.33, -0.78], "O147": [3.19, -0.52, 0.37], "O145": [2.91, 2.02, -0.19], "Si134": [2.17, 2.36, -1.6], "O195": [2.95, 1.26, 2.37], "Si125": [-0.88, -1.06, -3.72], "Si140": [-2.13, 2.41, 2.86], "Si116": [0.08, -1.88, 3.87], "Si117": [-4.28, 0.55, -1.72], "O169": [-1.78, 3.6, -1.6], "O152": [-1.34, -2.62, -3.91]}}, "other_routes_in_r²SCAN": ["Its top lies 0.03 eV over the given one's.", "Its top lies 0.11 eV over the given one's."], "run_times": ["r²SCAN relaxation in our DFT code (208 atoms): 37 s on 16 vCPUs (AMD EPYC).", "r²SCAN single point with a search for lower states in our DFT code, 4 runs (208 atoms): 97 to 291 s each on 16 vCPUs (AMD EPYC, AMD EPYC 9755, Intel Xeon).", "sketches of the reaction's routes from a model of springs: 6 s on 2 vCPUs (AMD EPYC).", "searches for saddles and their ends with a learned potential, and not DFT (208 atoms): 15 s on one shared H100.", "r²SCAN single point in our DFT code, 4 runs (208 atoms): 31 to 42 s each on 16 vCPUs (AMD EPYC).", "r²SCAN relaxation of a reaction's end in our DFT code, 8 runs (208 atoms): 52 to 233 s each on 16 vCPUs (AMD EPYC, Intel Xeon).", "r²SCAN elastic band in our DFT code, 3 runs (208 atoms): 505 to 1,883 s each on 16 vCPUs (AMD EPYC, Intel Xeon).", "HSE06 relaxation in our DFT code (208 atoms): 221 s on 16 vCPUs (AMD EPYC).", "HSE06 single point with a search for lower states in our DFT code, 4 runs (208 atoms): 29 to 34 s each on one H100.", "HSE06 relaxation of a reaction's end in our DFT code, 2 runs (208 atoms): 167 to 340 s each on 16 vCPUs (AMD EPYC, AMD EPYC 9755).", "HSE06 elastic band in our DFT code (208 atoms): 1,349 s on 32 vCPUs (AMD EPYC).", "HISS single point with a search for lower states in our DFT code, 3 runs (208 atoms): 43 to 45 s each on one H100.", "HISS single point with a search for lower states in our DFT code (208 atoms): 58 s on one H200.", "r²SCAN displacements of hydrogen in our DFT code, 3 runs (208 atoms): 120 to 166 s each on 16 vCPUs (AMD EPYC, Intel Xeon)."]}